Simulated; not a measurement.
{"title": "On fluorinated monoclinic HfO₂(-111), with 18.3 F per nm², TiCl₄ hands one Cl to one Hf atom that has 2 already, and leaves with one of the surface's halogen atoms", "sort": "barrier of a ligand exchange", "process": "A model of a step in thermal atomic layer etching. Materials and reagents are varied systematically, so this pair needn't be a known or workable etch.", "equation": "F* + TiCl₄ → Cl* + TiFCl₃", "notation": "A star marks what is bound to the surface. Each gas is the one written molecule, though some would condense or form dimers, as those of Al and Ga do strongly.", "surface": "fluorinated monoclinic HfO₂(-111), with 18.3 F per nm². The reacting atom is one of the top Hf atoms, chosen for its bonds to F. Before any exchange it has 5 F and 3 O as neighbours, of which 1 F is terminal. Only paths that hand the ligand to that atom were searched. It already carries 2 Cl in place of as many of the surface's F, in the lowest form that a search with the potential and DFT's relaxations found. Before this step the metal atom has already moved 2.8 Å from its site.", "series": [{"series": "On fluorides and fluorinated surfaces, TiCl₄ hands one Cl to a metal atom that has 2 already, and leaves with one of the surface's halogen atoms", "what_changes": "the surface", "here": "fluorinated monoclinic HfO₂(-111), with 18.3 F per nm²"}, {"series": "On fluorinated monoclinic HfO₂(-111), with 18.3 F per nm², a reagent hands one Cl to one Hf atom that has 2 already, and leaves with one of the surface's halogen atoms", "what_changes": "the reagent", "here": "TiCl₄"}, {"series": "On fluorinated monoclinic HfO₂(-111), with 18.3 F per nm², TiCl₄ hands one Cl after another to one Hf atom", "what_changes": "the number that the atom has already", "here": 2}], "method": {"slab": "The slab was cut from the bulk crystal, with 3 trilayers, of which the lowest is held. Some of the top layer's O were each exchanged for two F, at places that were sought with the learned potential PET-MAD and ranked in r²SCAN+rVV10. That layer is an oxyfluoride, with about a quarter of the F below the surface. Its back has the same ending, which is held too. For this record DFT relaxed all but the 48 held atoms of the slab's 132 (Hf₃₆O₄₈Cl₂F₄₆), in a periodic cell of 11.87 by 12.09 Å at 114° (1.31 nm²) that is 30 Å high.", "dft": "Plane-wave PAW DFT, with a cutoff of 570 eV (around which the plane waves fade out), the Γ point alone, Gaussian smearing of 0.02 eV and a dipole correction. Each gas is one molecule in a box, at the same cutoff. Structures were converged on r²SCAN+rVV10's own forces, to 0.03 eV/Å unless a doubt says otherwise, by our optimiser, in which a learned potential only chooses the next point. Each energy is then a single point with a search for lower electronic states, magnetic ones included. The values in HSE06-D3(BJ), rev-vdW-DF2, RPBE and ωB97M-V are such single points on r²SCAN+rVV10's structures, and not those methods' own minima or saddles. RPBE has no dispersion term, so can put a state that dispersion binds, as it does a large adsorbed molecule, far too high.", "search": "Paths were searched with the potential PET-MAD (PET-MAD-S 1.6, learned from r²SCAN without spin), with D3(BJ) added. From 64 choices of reacting atoms it relaxed 302 poses with the bonds half made, tried to climb from 50 of them to saddles, and drove the bonds from 30 other starts, and found 32 paths, repeats included. The choices were of these sorts: Ti goes to a terminal F that isn't bonded to that Hf atom; Ti goes to a bridging F of the same Hf atom; Ti goes to a bridging F that isn't bonded to that Hf atom. 4 of the lowest paths were then tried in the DFT run that gave the path that was first chosen. Each saddle has a negative curvature in DFT, and was followed down on both sides. A lower path, or another reaction altogether, may exist. Any barrier between the gas and the path's start wasn't searched for in DFT. Where a path's products lie above its saddle, it was ranked mostly by their energy in the potential. The potential also searched for deeper bound states, from about 30 starts in which the ligand had already passed.", "zero_point_terms": "They are harmonic, from the vibrations of 13 atoms at and around the reacting bonds, with all the others held.", "warnings": "The optimiser's points go through the program's interface for dynamics, which can warn of a trajectory's energy whenever the search jumps to an unrelated structure. A real change of electronic state at a given structure shows against its single point, and is then listed as a doubt."}, "known_errors": ["This sort missed our check against the temperatures at which chlorosilanes begin to exchange Cl for F on fluoride powders, which tests only an order. Over 14 cases, the path's highest point over the free reagent in r²SCAN+rVV10 put 16 of 22 like pairs (73%) in the measured order, where the mark was 75% and chance gives 50%. No other reagent or sort of surface was tested. Si(CH₃)₄, which doesn't react, lay above SiCl₄ on 5 of the 5 fluorides that have both values, where the mark was 5 of 6. No single step's measured barrier was found.", "A search with twice the effort and another seed led DFT to a highest saddle or a product over 0.1 eV lower in 8 of 28 repeated cases (by up to 1.19 eV), and to another sort of outcome in 3. On bare oxides alone, it found a lower one in 4 of 7. A finer k-mesh changed 14 cases' energies by 0.003 eV on average (0.4% of their mean size), and by at most 0.01.", "Molecules and crystals passed our check of the changes between like cases, against measured or tabulated enthalpies, which include the vibrations that these energies lack. r²SCAN+rVV10's mean errors, with their shares of the enthalpies' mean size, were 0.17 eV (5%) for 19 sublimations of halides, 0.10 eV (9%) for 13 gaseous dimers and adducts, 0.31 eV (33%) for 9 gas reactions that each exchange two to four F for Cl (half of it from InF₃ alone) and 0.33 eV (35%) for 4 reactions that form gaseous acetylacetonates. In the first two groups its values mostly lie above the enthalpies. On r²SCAN+rVV10's structures the four shares were 4, 8, 50 and 52% in HSE06-D3(BJ); 11, 10, 39 and 46% in rev-vdW-DF2; 43, 42, 41 and 53% in RPBE; 4, 5, 35 and 24% in ωB97M-V.", "Energies are electronic ones, extrapolated to no smearing, with no zero-point, thermal or entropy terms and no spin–orbit coupling. They hold for this slab and coverage, and the slab's size wasn't varied for this case."], "doubts": ["Some of these results are doubtful; see the notes after them."], "reacting_bonds": {"site_and_mechanism": "Ti goes to a bridging F of the same Hf atom", "bonds_to_form": ["Cl136–Hf112", "Ti133–F124"], "bonds_to_break": ["Ti133–Cl136"], "bonds_free_to_break_or_stay": ["F124–Hf112"]}, "outcome": "One saddle was found on the path. This path's largest rise is from the adsorbed complex to the products apart. Off this path, a larger rise is the leaving molecule's desorption (with any later settling of the surface), after the exchange, from the most strongly bound state that a separate search found. ", "values": [{"quantity": "barrier", "definition": "The energy of the saddle less that of the adsorbed complex. The path itself starts 0.65 eV above the latter, and no barrier between those two was calculated.", "eV": {"r²SCAN+rVV10": 1.16, "HSE06-D3(BJ)": 1.11, "rev-vdW-DF2": 0.97, "RPBE": 0.49, "ωB97M-V": 1.21}, "agreement": "The slab's 4 methods with dispersion span 0.24 eV, or 21% of r²SCAN+rVV10's value.", "zero_point_term_to_add_eV": {"r²SCAN+rVV10": -0.01}}, {"quantity": "saddle's energy from the gas", "definition": "The energy of the saddle less that of the reactants apart. It's negative where the saddle lies below the gas's level.", "eV": {"r²SCAN+rVV10": 0.03, "HSE06-D3(BJ)": -0.07, "rev-vdW-DF2": 0.26, "RPBE": 1.46, "ωB97M-V": -0.05}, "agreement": "The slab's 4 methods with dispersion disagree on the sign, and span 0.33 eV.", "zero_point_term_to_add_eV": {"r²SCAN+rVV10": 0.02}}, {"quantity": "reverse barrier", "definition": "The energy of the saddle less that of the path's end.", "eV": {"r²SCAN+rVV10": 0.53, "HSE06-D3(BJ)": 0.46, "rev-vdW-DF2": 0.36, "RPBE": -0.12, "ωB97M-V": 0.6}, "agreement": "The slab's 4 methods with dispersion span 0.24 eV, or 45% of r²SCAN+rVV10's value. RPBE, without dispersion, has the opposite sign to r²SCAN+rVV10.", "zero_point_term_to_add_eV": {"r²SCAN+rVV10": -0.02}}, {"quantity": "largest rise", "definition": "Each method's own largest rise from one state to a later one, between the reactants and the products, among the path's states that it calculated. In r²SCAN+rVV10 it's from the adsorbed complex to the products apart.", "eV": {"r²SCAN+rVV10": 1.36, "HSE06-D3(BJ)": 1.37, "rev-vdW-DF2": 0.97, "RPBE": 1.58, "ωB97M-V": 1.41}, "agreement": "The slab's 4 methods with dispersion span 0.44 eV, or 32% of r²SCAN+rVV10's value.", "zero_point_term_to_add_eV": {"r²SCAN+rVV10": -0.03}}, {"quantity": "adsorption energy", "definition": "The energy of the adsorbed complex less that of the reactants apart. It's negative where the gas binds. That state is a chemically bound adduct, with Ti133–F130 formed. Only places near the reacting sites were searched.", "eV": {"r²SCAN+rVV10": -1.13, "HSE06-D3(BJ)": -1.19, "rev-vdW-DF2": -0.71, "RPBE": 0.97, "ωB97M-V": -1.27}, "agreement": "The slab's 4 methods with dispersion agree on the sign, and span 0.56 eV, or 50% of r²SCAN+rVV10's value. RPBE, without dispersion, has the opposite sign to r²SCAN+rVV10.", "zero_point_term_to_add_eV": {"r²SCAN+rVV10": 0.03}}, {"quantity": "reaction energy", "definition": "The energy of the products apart less that of the reactants apart. It's negative where the step releases energy. The surface after was relaxed from this path's end, and may not be in its lowest form.", "eV": {"r²SCAN+rVV10": 0.24, "HSE06-D3(BJ)": 0.18, "rev-vdW-DF2": 0.27, "RPBE": 0.6, "ωB97M-V": 0.14}, "agreement": "The slab's 4 methods with dispersion agree on the sign, and span 0.13 eV, or 54% of r²SCAN+rVV10's value. RPBE, without dispersion, has the same sign as r²SCAN+rVV10.", "zero_point_term_to_add_eV": {"r²SCAN+rVV10": 0.01}}, {"quantity": "reaction energy before anything leaves", "definition": "The energy of the path's end less that of the reactants apart.", "eV": {"r²SCAN+rVV10": -0.49, "HSE06-D3(BJ)": -0.54, "rev-vdW-DF2": -0.1, "RPBE": 1.58, "ωB97M-V": -0.65}, "agreement": "The slab's 4 methods with dispersion agree on the sign, and span 0.55 eV, or 112% of r²SCAN+rVV10's value. RPBE, without dispersion, has the opposite sign to r²SCAN+rVV10.", "zero_point_term_to_add_eV": {"r²SCAN+rVV10": 0.03}}, {"quantity": "desorption energy of what leaves", "definition": "The energy of the products apart less that of the path's end. It includes the surface's relaxation afterwards, and no barrier to it was searched for.", "eV": {"r²SCAN+rVV10": 0.73, "HSE06-D3(BJ)": 0.72, "rev-vdW-DF2": 0.36, "RPBE": -0.99, "ωB97M-V": 0.79}, "agreement": "The slab's 4 methods with dispersion agree on the sign, and span 0.43 eV, or 59% of r²SCAN+rVV10's value. RPBE, without dispersion, has the opposite sign to r²SCAN+rVV10.", "zero_point_term_to_add_eV": {"r²SCAN+rVV10": -0.03}}, {"quantity": "reaction energy once the surface has settled", "definition": "The same equation's energy, with the surface after in the lowest form that a separate search found for the ligand on that atom. It was relaxed by DFT, at a cutoff of 570 eV throughout, and no path to it was calculated. This record's doubts don't cover that form.", "eV": {"r²SCAN+rVV10": -0.03, "rev-vdW-DF2": -0.04, "RPBE": 0.06, "HSE06-D3(BJ)": -0.1, "ωB97M-V": -0.08}, "agreement": "The slab's 4 methods with dispersion agree on the sign, and span 0.07 eV."}, {"quantity": "energy of the deepest bound state that a separate search found", "definition": "From the reactants apart. The potential proposed it, and DFT relaxed it. The way into it wasn't calculated. In it the exchange is done, and the molecule that is to leave is still adsorbed. It has the bonds Hf112–Cl136 2.31, Hf113–F129 2.04, F120–Ti133 2.21, F124–Ti133 2.04, F129–Ti133 2.13, Ti133–Cl134 2.17, Ti133–Cl135 2.18 and Ti133–Cl137 2.19 Å. Hf112 has moved 2.7 Å.", "eV": {"r²SCAN+rVV10": -1.55, "HSE06-D3(BJ)": -1.64, "rev-vdW-DF2": -1.25, "RPBE": -0.25, "ωB97M-V": -1.6}, "agreement": "The slab's 4 methods with dispersion agree on the sign, and span 0.39 eV, or 25% of r²SCAN+rVV10's value. RPBE, without dispersion, has the same sign as r²SCAN+rVV10."}, {"quantity": "rise from that state", "definition": "The energy of the leaving gas and the surface after the step, less that state's. It is the leaving molecule's desorption (with any later settling of the surface), after the exchange, from the most strongly bound state that a separate search found. It matters only if the molecule reaches that state. The other values count from the path's own states.", "eV": {"r²SCAN+rVV10": 1.79, "HSE06-D3(BJ)": 1.82, "rev-vdW-DF2": 1.52, "RPBE": 0.85, "ωB97M-V": 1.74}, "agreement": "The slab's 4 methods with dispersion span 0.30 eV, or 17% of r²SCAN+rVV10's value."}], "rate_constants": {"about": "log₁₀ of rates in s⁻¹ over one saddle at one site, by harmonic transition-state theory. Each takes its method's energies, and r²SCAN+rVV10's quantum vibrations of the atoms that the zero-point terms cover, with those under 50 cm⁻¹ raised to that. The spread is that of the methods with dispersion. It isn't the whole error, since tunnelling, other paths, anharmonic motion and the other atoms' entropy are left out. None is given where a barrier is too low for the theory, or from a molecule that the method binds by under 3kT. They haven't been checked against measurements, and aren't rates of growth or etching.", "tables": [{"of": "From the gas over the saddle. It's for a free site and an ideal gas at 1 Torr, and holds while adsorbed molecules mostly desorb again. None is given where they would mostly fill the site. The products lie above this saddle, so the whole step can be far slower.", "rates": [{"celsius": 150, "log10_per_second": {"r²SCAN+rVV10": null, "HSE06-D3(BJ)": null, "rev-vdW-DF2": -3.9, "RPBE": -18.2, "ωB97M-V": null}}, {"celsius": 250, "log10_per_second": {"r²SCAN+rVV10": -0.9, "HSE06-D3(BJ)": 0.1, "rev-vdW-DF2": -3.1, "RPBE": -14.6, "ωB97M-V": -0.1}, "spread_in_decades": 3.2}, {"celsius": 350, "log10_per_second": {"r²SCAN+rVV10": -0.7, "HSE06-D3(BJ)": 0.2, "rev-vdW-DF2": -2.6, "RPBE": -12.2, "ωB97M-V": 0.0}, "spread_in_decades": 2.8}]}, {"of": "From the adsorbed complex over the saddle. The molecule can desorb instead, so this doesn't rank gases by how readily they react. The products lie above this saddle, so the whole step can be far slower.", "rates": [{"celsius": 150, "log10_per_second": {"r²SCAN+rVV10": -1.3, "HSE06-D3(BJ)": -0.7, "rev-vdW-DF2": 1.0, "RPBE": null, "ωB97M-V": -1.9}, "spread_in_decades": 2.9}, {"celsius": 250, "log10_per_second": {"r²SCAN+rVV10": 1.3, "HSE06-D3(BJ)": 1.8, "rev-vdW-DF2": 3.2, "RPBE": null, "ωB97M-V": 0.8}, "spread_in_decades": 2.4}, {"celsius": 350, "log10_per_second": {"r²SCAN+rVV10": 3.1, "HSE06-D3(BJ)": 3.5, "rev-vdW-DF2": 4.7, "RPBE": null, "ωB97M-V": 2.7}, "spread_in_decades": 2.0}]}, {"of": "Backwards from the path's end over the saddle. The molecule can desorb instead, so this doesn't rank gases by how readily they react.", "rates": [{"celsius": 150, "log10_per_second": {"r²SCAN+rVV10": 6.8, "HSE06-D3(BJ)": 7.6, "rev-vdW-DF2": 8.8, "RPBE": null, "ωB97M-V": 6.0}, "spread_in_decades": 2.8}, {"celsius": 250, "log10_per_second": {"r²SCAN+rVV10": 8.0, "HSE06-D3(BJ)": 8.6, "rev-vdW-DF2": 9.6, "RPBE": null, "ωB97M-V": 7.4}, "spread_in_decades": 2.2}, {"celsius": 350, "log10_per_second": {"r²SCAN+rVV10": 8.8, "HSE06-D3(BJ)": 9.4, "rev-vdW-DF2": 10.2, "RPBE": null, "ωB97M-V": 8.3}, "spread_in_decades": 1.9}]}]}, "notes": ["Where two minima follow each other on the path, the saddle between them wasn't located. They can differ in conformation or in bonding.", "No saddle was located between intermediate 1 and the path's end. But a chain of 20 DFT points joins them, in steps of at most 0.45 Å for an atom and 0.15 Å for a bond, and in r²SCAN+rVV10 its top lies at -0.28 eV, against +0.03 eV for the saddle."], "states": {"about": "All of these are r²SCAN+rVV10's, unless a key names another method. An atom's number is its place in the cell, and a bonded neighbour is any atom within about 1.3 times the sum of the covalent radii, which at a saddle can be a mere contact. Energies count from the surface before the step, with any arriving gas far away. An imaginary wavenumber is from DFT's curvature along a direction that the optimiser's model gave, so its size is a lower limit. A slab's gap and edges are those of the whole thin slab at its k-points, surface states and underside included, so they aren't the material's own. Where a molecule has no bound empty level, its LUMO is a state of its box. The dipole is the whole cell's, and is positive where its positive end is on top. A bond is called parted once it's over a fifth longer than at first, so its atoms can still be bonded neighbours.", "in_order": [{"state": "the surface before the step", "is": "a minimum", "lengths_Å": {"F124–Hf112": 2.06}, "bonded_neighbours_Å": {"Hf112": "F124 2.06, F121 2.10, F126 2.17, O109 2.21, Cl132 2.31, Cl131 2.31", "F124": "Hf112 2.06, Hf104 2.16"}, "bader_charges_e": {"Hf112": 2.65, "F124": -0.74}, "gap_eV": {"r²SCAN+rVV10": 4.09, "HSE06-D3(BJ)": 5.01}, "band_edges_from_the_vacuum_eV": {"r²SCAN+rVV10": {"highest_filled": -8.73, "lowest_empty": -4.64}, "HSE06-D3(BJ)": {"highest_filled": -9.36, "lowest_empty": -4.34}}, "dipole_e_Å": -0.09}, {"state": "the arriving gas", "is": "a molecule of TiCl₄", "lengths_Å": {"Ti133–Cl136": 2.17}, "bonded_neighbours_Å": {"Ti133": "Cl134 2.17, Cl137 2.17, Cl136 2.17, Cl135 2.17", "Cl136": "Ti133 2.17"}, "bader_charges_e": {"Ti133": 2.03, "Cl136": -0.51}, "homo_lumo_gap_eV": {"r²SCAN+rVV10": 4.07, "HSE06-D3(BJ)": 5.11}}, {"state": "the adsorbed complex", "is": "a minimum off the path, the lowest that was found with the gas whole, which may lie at another site", "energy_eV": -1.13, "lengths_Å": {"Ti133–Cl136": 2.18, "Ti133–F130": 2.1, "Cl134–Hf106": 2.62}, "bonded_neighbours_Å": {"Hf106": "F120 2.13, F127 2.14, O93 2.13, O111 2.14, O88 2.16, O86 2.19, O80 2.20, Cl134 2.62", "F130": "Hf114 2.01, Ti133 2.10", "Ti133": "F130 2.10, F120 2.11, Cl135 2.17, Cl136 2.18, Cl137 2.18, Cl134 2.70", "Cl134": "Hf106 2.62, Ti133 2.70", "Cl136": "Ti133 2.18"}, "bader_charges_e": {"Hf106": 2.75, "F130": -0.74, "Ti133": 2.13, "Cl134": -0.66, "Cl136": -0.45, "sum over the atoms from the gas": 0.1}, "gap_eV": {"r²SCAN+rVV10": 3.28, "HSE06-D3(BJ)": 4.33}, "dipole_e_Å": 0.02, "other_bonds_since_the_reactants": "Hf99–F120, Hf106–Cl134, F120–Ti133 and F130–Ti133 formed, and Ti133–Cl134 parted"}, {"state": "the path's start", "is": "a minimum", "energy_eV": -0.47, "lengths_Å": {"Cl136–Hf112": 2.57, "Ti133–F124": 2.52, "Ti133–Cl136": 2.46, "F124–Hf112": 2.32}, "other_bonds_since_the_reactants": "F101–Hf112 and Cl132–Ti133 formed, and Hf112–F126 parted"}, {"state": "the saddle", "is": "a saddle", "energy_eV": 0.03, "lengths_Å": {"Cl136–Hf112": 2.4, "Ti133–F124": 1.95, "Ti133–Cl136": 3.35, "F124–Hf112": 3.3}, "angles_deg": {"Ti133–Cl136–Hf112": 95, "F124–Hf112–Cl136": 59, "Cl136–Ti133–F124": 60, "Hf112–F124–Ti133": 107}, "imaginary_wavenumber_per_cm": 81, "bonded_neighbours_Å": {"Hf112": "O109 2.15, F101 2.21, F121 2.23, Cl131 2.31, Cl132 2.34, Cl136 2.40", "F124": "Ti133 1.95, Hf104 2.17", "Ti133": "F124 1.95, Cl137 2.16, Cl135 2.17, Cl134 2.17", "Cl136": "Hf112 2.40"}, "bader_charges_e": {"Hf112": 2.59, "F124": -0.76, "Ti133": 2.12, "Cl136": -0.63}, "gap_eV": {"r²SCAN+rVV10": 2.97, "HSE06-D3(BJ)": 4.03}, "dipole_e_Å": -0.03, "other_bonds_since_the_reactants": "F101–Hf112 formed, and F100–Hf107 and Hf112–F126 parted"}, {"state": "intermediate 1", "is": "a minimum", "energy_eV": -0.41, "lengths_Å": {"Cl136–Hf112": 2.32, "Ti133–F124": 2.14, "Ti133–Cl136": 4.06, "F124–Hf112": 3.46}, "other_bonds_since_the_reactants": "F101–Hf112, F120–Ti133 and F129–Ti133 formed, and F100–Hf107 and Hf112–F126 parted"}, {"state": "the path's end", "is": "a minimum", "energy_eV": -0.49, "lengths_Å": {"Cl136–Hf112": 2.64, "Ti133–F124": 2.09, "Ti133–Cl136": 4.05, "F124–Hf112": 3.56}, "bonded_neighbours_Å": {"Hf112": "F121 2.05, F101 2.13, O109 2.17, Cl132 2.30, Cl131 2.31, Cl136 2.64", "F124": "Hf104 2.07, Ti133 2.09", "Ti133": "F129 2.09, F124 2.09, F120 2.21, Cl134 2.18, Cl135 2.18, Cl137 2.20", "Cl136": "Hf99 2.55, Hf112 2.64"}, "bader_charges_e": {"Hf112": 2.62, "F124": -0.76, "Ti133": 2.18, "Cl136": -0.62}, "gap_eV": {"r²SCAN+rVV10": 3.27, "HSE06-D3(BJ)": 4.33}, "dipole_e_Å": 0.0, "other_bonds_since_the_reactants": "Hf99–Cl136, F101–Hf112, F120–Ti133 and F129–Ti133 formed, and O86–Hf99 and Hf112–F126 parted"}, {"state": "the surface after the step", "is": "a minimum", "lengths_Å": {"Cl136–Hf112": 2.56}, "bonded_neighbours_Å": {"Hf112": "F121 2.05, F101 2.40, O109 2.14, Cl132 2.31, Cl131 2.31, Cl136 2.56", "Cl136": "Hf104 2.55, Hf112 2.56"}, "bader_charges_e": {"Hf112": 2.59, "Cl136": -0.63}, "gap_eV": {"r²SCAN+rVV10": 3.82, "HSE06-D3(BJ)": 4.74}, "band_edges_from_the_vacuum_eV": {"r²SCAN+rVV10": {"highest_filled": -8.49, "lowest_empty": -4.67}, "HSE06-D3(BJ)": {"highest_filled": -9.12, "lowest_empty": -4.37}}, "dipole_e_Å": -0.12, "other_bonds_since_the_reactants": "F101–Hf112 and Hf104–Cl136 formed, and Hf112–F126 parted"}, {"state": "the leaving gas", "is": "a molecule of TiCl₃F", "lengths_Å": {"Ti133–F124": 1.74}, "bonded_neighbours_Å": {"F124": "Ti133 1.74", "Ti133": "F124 1.74, Cl134 2.18, Cl135 2.18, Cl137 2.18"}, "bader_charges_e": {"F124": -0.59, "Ti133": 2.13}, "homo_lumo_gap_eV": {"r²SCAN+rVV10": 4.17, "HSE06-D3(BJ)": 5.21}}]}, "structures": {"about": "Positions in Å of the reacting groups and the atoms that hold them, with the vacuum along +z. The minima and saddles are r²SCAN+rVV10's. The slab is periodic in its plane, so two bonded atoms may be printed a cell apart.", "the path's start": "Hf99 1.36 1.67 14.19; F101 0.26 2.22 15.83; Hf104 -1.76 -0.34 14.61; O109 -2.16 1.57 14.93; Hf112 -1.63 2.23 16.90; F120 1.25 -1.42 16.30; F121 -3.42 3.19 16.20; F124 -1.49 -0.07 16.67; F129 -2.04 -3.78 16.90; Cl131 -1.05 4.33 17.68; Cl132 -3.13 1.56 18.67; Ti133 -1.65 -0.51 19.14; Cl134 -1.78 -0.25 21.29; Cl135 -3.45 -1.63 18.62; Cl136 -0.01 1.25 18.63; Cl137 -0.15 -2.07 18.95", "the saddle": "Hf99 1.30 1.67 14.22; F101 0.16 2.65 15.60; Hf104 -1.74 -0.46 14.68; O109 -2.15 1.37 15.26; Hf112 -1.50 2.39 17.03; F120 1.16 -1.96 16.34; F121 -3.35 3.26 16.15; F124 -1.35 -0.90 16.77; F129 -1.88 -3.53 16.82; Cl131 -1.20 4.46 18.03; Cl132 -2.98 1.26 18.44; Ti133 -1.40 -1.62 18.58; Cl134 -1.04 -0.56 20.44; Cl135 -3.43 -2.29 18.94; Cl136 0.35 1.17 17.95; Cl137 0.02 -3.21 18.92", "the path's end": "Hf99 0.99 1.98 14.52; F101 -0.33 3.28 15.41; Hf104 -1.69 -0.39 14.67; O109 -2.18 1.42 15.25; Hf112 -1.64 2.64 16.97; F120 0.99 -2.13 16.32; F121 -3.41 3.34 16.22; F124 -1.13 -0.87 16.61; F129 -1.62 -3.37 16.76; Cl131 -1.22 4.57 18.18; Cl132 -2.38 1.24 18.64; Ti133 -0.41 -2.23 18.02; Cl134 0.88 -0.87 19.13; Cl135 -2.14 -2.18 19.35; Cl136 0.75 1.52 17.02; Cl137 0.59 -4.11 18.57", "the deeper bound state": "Hf104 -6.69 10.77 14.66; Hf112 -4.97 2.73 17.86; Hf113 -7.01 7.04 15.00; F120 -3.97 9.06 16.32; F121 -4.14 3.61 15.97; F123 -6.65 2.99 16.44; F124 -6.19 10.40 16.58; F126 -4.63 1.25 16.33; F129 -6.46 7.85 16.80; Cl131 -2.79 2.61 18.63; Cl132 -5.77 4.71 18.77; Ti133 -5.37 9.22 18.02; Cl134 -7.08 9.32 19.36; Cl135 -4.15 7.61 18.87; Cl136 -6.07 1.12 19.10; Cl137 -4.21 10.95 18.67"}, "notes_on_the_results": {"doubts": ["The path's start lies 0.65 eV above the adsorbed complex. No path up to it was converged, so a higher saddle may lie there.", "In the adsorbed complex a ligand has all but passed to another Hf atom, so the adsorption energy includes most of its transfer.", "In the adsorbed complex, from which the barrier counts, the gas is bonded to Hf106, F120 and F130 and not to the reacting site. In r²SCAN+rVV10 0.65 eV of that value is its move from there to the path's start.", "This path leaves the surface 0.27 eV above its lowest form, so its reaction energy, and any rise to its products, overstate what the exchange has to cost."]}, "run_times": ["search for low forms with the learned potential PET-MAD and D3(BJ), 3 runs (132 atoms): 1,632 to 2,931 s each on 16 vCPUs (AMD EPYC).", "r²SCAN+rVV10 relaxation, with the learned potential PET-MAD choosing the steps, 26 runs (132 to 137 atoms): 49 to 414 s each on 16 vCPUs (AMD EPYC, AMD EPYC 9755, Intel Xeon, Intel Xeon 6975P-C).", "r²SCAN+rVV10 single point, with a search for lower electronic states, 36 runs (132 to 137 atoms): 120 to 588 s each on 16 vCPUs (AMD EPYC, AMD EPYC 9755, Intel Xeon, Intel Xeon 6975P-C, Intel Xeon Platinum 8488C).", "search for a molecule's low forms with the learned potential OrbMol-v2, 2 runs (5 atoms): 14 to 16 s each on 8 vCPUs (AMD EPYC).", "search for the step's paths with the learned potential PET-MAD and D3(BJ), 2 runs (137 atoms): 5,874 to 7,032 s each on 16 vCPUs (AMD EPYC).", "r²SCAN+rVV10 relaxation of a molecule in the DFT code, with the learned potential PET-MAD choosing the steps, 4 runs (5 atoms): 20 to 37 s each on 8 vCPUs (AMD EPYC, Intel Xeon).", "r²SCAN+rVV10 single point of a molecule in the DFT code, with a search for lower electronic states, 6 runs (5 atoms): 30 to 54 s each on 8 vCPUs (AMD EPYC, Intel Xeon).", "r²SCAN+rVV10 search for saddles and their ends in the DFT code, with the learned potential PET-MAD choosing the steps, 2 runs (137 atoms): 9,391 to 14,636 s each on 16 vCPUs (AMD EPYC).", "search for the lowest product with the learned potential PET-MAD and D3(BJ) (137 atoms): 372 s on 16 vCPUs (Intel Xeon).", "rev-vdW-DF2 single point of a molecule in the DFT code, with a search for lower electronic states, 4 runs (5 atoms): 15 to 27 s each on 8 vCPUs (AMD EPYC).", "RPBE single point of a molecule in the DFT code, with a search for lower electronic states, 4 runs (5 atoms): 8 to 14 s each on 8 vCPUs (AMD EPYC).", "HSE06-D3(BJ) single point of a molecule in the DFT code, with a search for lower electronic states, 2 runs (5 atoms): 21 to 23 s each on 8 vCPUs (AMD EPYC).", "ωB97M-V single point of a molecule in the DFT code, with a search for lower electronic states, 2 runs (5 atoms): 53 to 58 s each on 8 vCPUs (AMD EPYC).", "rev-vdW-DF2 single point, with a search for lower electronic states, 9 runs (132 to 137 atoms): 74 to 325 s each on 16 vCPUs (AMD EPYC, Intel Xeon, Intel Xeon 6975P-C).", "RPBE single point, with a search for lower electronic states, 9 runs (132 to 137 atoms): 55 to 121 s each on 16 vCPUs (AMD EPYC, AMD EPYC 9755, Intel Xeon).", "HSE06-D3(BJ) single point, with a search for lower electronic states, 2 runs (132 atoms): 640 to 1,430 s each on 16 vCPUs (AMD EPYC, Intel Xeon).", "ωB97M-V single point, with a search for lower electronic states, 2 runs (132 atoms): 3,126 to 3,716 s each on 16 vCPUs (Intel Xeon).", "r²SCAN+rVV10 force constants by finite differences in the DFT code, 12 runs (132 to 137 atoms): 668 to 2,298 s each on 16 vCPUs (AMD EPYC, AMD EPYC 9755, AMD EPYC 9R45, Intel Xeon, Intel Xeon 6975P-C, Intel Xeon Platinum 8488C).", "r²SCAN+rVV10 force constants by finite differences in the DFT code, 2 runs (5 atoms): 84 to 97 s each on 8 vCPUs (AMD EPYC).", "HSE06-D3(BJ) single point, with a search for lower electronic states, 5 runs (132 to 137 atoms): 27 to 36 s each on one H100.", "ωB97M-V single point, with a search for lower electronic states, 4 runs (137 atoms): 55 to 68 s each on one H100.", "rev-vdW-DF2 single points on 5 structures in the DFT code, with a search for lower electronic states (137 atoms): 369 s on 16 vCPUs (AMD EPYC).", "RPBE single points on 5 structures in the DFT code, with a search for lower electronic states (137 atoms): 339 s on 16 vCPUs (AMD EPYC).", "HSE06-D3(BJ) single points on 5 structures in the DFT code, with a search for lower electronic states (137 atoms): 116 s on one H100.", "ωB97M-V single points on 5 structures in the DFT code, with a search for lower electronic states (137 atoms): 326 s on one H100.", "search for bound states with the learned potential PET-MAD and D3(BJ), 2 runs (137 atoms): 317 to 523 s each on 16 vCPUs (AMD EPYC).", "r²SCAN+rVV10 search for a saddle and its ends in the DFT code, with the learned potential PET-MAD choosing the steps (137 atoms): 446 s on 16 vCPUs (AMD EPYC).", "r²SCAN+rVV10 chain of points between two minima in the DFT code, with the learned potential PET-MAD choosing the steps (137 atoms): 759 s on 16 vCPUs (Intel Xeon Platinum 8488C).", "rev-vdW-DF2 single points on 3 structures in the DFT code, with a search for lower electronic states (137 atoms): 389 s on 16 vCPUs (Intel Xeon 6975P-C).", "RPBE single points on 3 structures in the DFT code, with a search for lower electronic states (137 atoms): 267 s on 16 vCPUs (Intel Xeon 6975P-C).", "HSE06-D3(BJ) single points on 3 structures in the DFT code, with a search for lower electronic states (137 atoms): 94 s on one H100.", "ωB97M-V single points on 3 structures in the DFT code, with a search for lower electronic states (137 atoms): 214 s on one H100.", "HSE06-D3(BJ) single point, with a search for lower electronic states, 2 runs (132 atoms): 24 s each on one H200.", "ωB97M-V single point, with a search for lower electronic states, 3 runs (132 atoms): 54 to 68 s each on one H200.", "r²SCAN+rVV10 relaxation of a molecule in the DFT code, with the learned potential OrbMol-v2 choosing the steps, 2 runs (5 atoms): 15 to 17 s each on 16 vCPUs (AMD EPYC).", "HSE06-D3(BJ) single point of a molecule in the DFT code, with a search for lower electronic states (5 atoms): 10 s on one H100.", "ωB97M-V single point of a molecule in the DFT code, with a search for lower electronic states, 2 runs (5 atoms): 13 to 16 s each on one H200.", "HSE06-D3(BJ) single point of a molecule in the DFT code, with a search for lower electronic states (5 atoms): 14 s on one H200."]}